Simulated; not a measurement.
{"formula": "TlHgInI2", "space_group": "P2_1/m", "property": "relaxed structure and formation energy", "method": {"name": "r²SCAN+rVV10", "program": "our DFT code"}, "notes": ["A learned potential took the relaxation's first steps, and DFT finished it. No distortion of lower symmetry was looked for, except any that an order of spins or orbitals brings, so the crystal may be unstable against one.", "The values with spin–orbit coupling rest on a further run, with no atom moved. All the others leave it out. In our tests on six compounds, our DFT code and VASP differed by 0.01 eV per atom on average in the coupling's effect on the formation energy.", "The hull is built from a list of measured and predicted phases of these elements, in the same method. Most of those were relaxed by a learned potential and then loosely by DFT, which in a few left the potential's cell as it was.", "Without spin–orbit coupling, which lowers free atoms of Tl, Pb, Bi and Po, the cohesive energy is too high.", "A label such as I1 counts that element's sites, in the structure's order.", "Our list of phases has no other structure of this formula, so none was compared.", "Without spin–orbit coupling, the gap in r²SCAN+rVV10 of a halide of Tl or Pb is typically about 10% too narrow.", "With spin–orbit coupling a gap in r²SCAN+rVV10 is usually too narrow, so it needn't be nearer the real one than the gap without."], "caution": "Some of these results are doubtful; see the notes after them.", "values": {"formation_energy_eV_per_atom": -0.455, "energy_above_hull_meV_per_atom": 43, "cohesive_energy_eV_per_atom": 2.18, "band_gap_eV": 1.56, "gap_is_direct": false, "least_direct_gap_eV": 1.76, "density_g_per_cm3": 7.3, "volume_Å3_per_atom": 35.21, "magnetic_order": "none", "formation_energy_with_spin_orbit_eV_per_atom": -0.409, "band_gap_with_spin_orbit_eV": 1.44, "least_direct_gap_with_spin_orbit_eV": 1.57, "dimensions_of_bonding": 3, "is_polar": false, "nearest_neighbours_Å": {"Tl–Hg": 3.14, "In–I": 3.31}, "neighbours": {"Tl": "1 Hg at 3.14 Å, 5 I (2 at 3.36, 2 at 3.50 and 1 at 3.67 Å) and 2 Tl at 3.52 Å [1 more I at 3.95 Å]", "Hg": "1 Tl at 3.14 Å, 2 Hg at 3.18 Å, 2 In at 3.34 Å and 1 I at 3.45 Å [1 more I at 3.99 Å]", "In": "6 I at 3.31 to 3.67 Å and 2 Hg at 3.34 Å", "I1": "3 In (2 at 3.31 and 1 at 3.66 Å) and 3 Tl (2 at 3.50 and 1 at 3.67 Å)", "I2": "3 In (1 at 3.33 and 2 at 3.67 Å), 2 Tl at 3.36 Å and 1 Hg at 3.45 Å"}, "lowest_mixture_of_other_formulas": [{"formula": "InI", "space_group": "Cmcm", "share_of_atoms": 0.4, "formation_energy_eV_per_atom": -0.522, "structure_is_from": "the Materials Project"}, {"formula": "TlI", "space_group": "Cmcm", "share_of_atoms": 0.4, "formation_energy_eV_per_atom": -0.724, "structure_is_from": "the Materials Project"}, {"formula": "Hg", "share_of_atoms": 0.2}], "energy_above_that_mixture_meV_per_atom": 43}, "structure": {"cell": {"a": 8.931, "b": 4.965, "c": 8.602, "beta": 112.62}, "sites": [["Tl", "2e", 0.1319, 0.25, 0.1237], ["Hg", "2e", 0.4937, 0.25, 0.3825], ["In", "2e", 0.2974, 0.25, 0.6996], ["I", "2e", 0.698, 0.25, 0.0436], ["I", "2e", 0.9037, 0.25, 0.6289]], "relaxed_in": "r²SCAN+rVV10", "before_relaxation": {"source": "a calculated one from the Alexandria database", "space_group": "P2_1/m", "cell": {"a": 8.91, "b": 4.91, "c": 9.886, "beta": 94.14}, "sites": [["Tl", "2e", 0.1938, 0.25, 0.1355], ["Hg", "2e", 0.5, 0.25, 0.3796], ["In", "2e", 0.2199, 0.25, 0.6346], ["I", "2e", 0.8128, 0.25, 0.1177], ["I", "2e", 0.8559, 0.25, 0.6169]]}}, "notes_on_the_results": {"notes": ["The crystal's relaxation moved far from the starting structure.", "Through its 5 I, Tl shares edges with 4 Tl and 4 In, and corners with 7 In. Through its 6 I, In shares edges with 4 Tl and 6 In, and corners with 7 Tl. That count leaves out Hg.", "The formation energy is relative to hcp Tl, solid Hg, fcc In and solid I₂.", "No moments survive from a start with parallel spins.", "The band gap is indirect, from Γ to a point near k = (0.5, 0.46, −0.5). The least direct gap lies at a point near k = (0, 0, 0.3). Here k is in the reciprocal axes of the conventional cell."], "on_the_method": {"known_error": "On compounds with a large volume per atom in our tests, it missed measured formation enthalpies by 0.06 eV per atom and volumes by 1.7% on average. Its competing phases and elements may have used any of our builds. Put on one zero, their energies agreed within 0.13 meV per atom in nine of ten, but about one magnetic run in fifty ended in another state."}}, "run_times": {"relaxation_and_ground_state": ["The learned potential PET-MAD, first guess at the structure, which DFT may not use (10 atoms): 8 s on 4 vCPUs (AMD EPYC).", "Our DFT code, r²SCAN+rVV10 single point, 2 runs (10 atoms): 9 s (16 k-points) and 20 s (24 k-points, spin-polarised) on 4 vCPUs (Intel Xeon).", "Our DFT code, r²SCAN+rVV10 relaxation, 3 runs (10 atoms): from 16 s (120 k-points, 4 steps) to 48 s (24 k-points, 16 steps) on 16 vCPUs (Intel Xeon), summing to 81 s.", "Our DFT code, r²SCAN+rVV10 single point with band energies (10 atoms, 32 k-points, bands at 69 k-points): 13 s on 16 vCPUs (Intel Xeon).", "Our DFT code, r²SCAN+rVV10 single point with band energies, 5 runs (10 atoms, 32 k-points): from 14 s (bands at 9 k-points) to 21 s (bands at 29 k-points) on 4 vCPUs (Intel Xeon), summing to 87 s.", "Our DFT code, r²SCAN+rVV10+SOC single point with band energies, 2 runs (10 atoms, 16 k-points): 9 s (with a search for the band edges over many further k-points) and 10 s (bands at 14 k-points) on 16 vCPUs (AMD EPYC).", "Together these used 38 vCPU-minutes."]}}